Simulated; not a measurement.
{"formula": "K2AuOH", "space_group": "P2_1/m", "property": "spin–orbit splittings at the band edges", "method": {"name": "r²SCAN with spin–orbit coupling", "program": "dft", "known_error": "In our tests on 11 semiconductors with no atom heavier than tellurium, r²SCAN's split-off energies were typically 5% under the measured ones (in Carrier and Wei, arXiv:cond-mat/0403409), while its gaps are usually too narrow, and its spin splittings have had only one test against measurement (Sakano et al., arXiv:1205.3005)."}, "notes": ["The bands, and so the gap, were made self-consistent with spin–orbit coupling, with no atom moved.", "The crystal has an inversion, which with time reversal keeps every level twofold, so no band's spins are split.", "Coordinates of k are in the reciprocal axes of the conventional cell.", "The remaining notes are on the crystal's structure and ground state.", "In our tests on compounds of Rh, Ir, Pd, Pt or Au with oxygen or a halogen, the gap in r²SCAN was typically 30 to 50% narrower than HSE06's, which may itself be too wide."], "structure": {"cell": {"a": 6.792, "b": 4.125, "c": 8.715, "beta": 108.63}, "sites": [["K", "2e", 0.1985, 0.25, 0.3784], ["K", "2e", 0.2069, 0.25, 0.9669], ["Au", "2e", 0.668, 0.25, 0.2977], ["O", "2e", 0.8117, 0.25, 0.8289], ["H", "2e", 0.6614, 0.25, 0.7888]], "relaxed_in": "r²SCAN", "starting_structure": "a calculated one, made by putting other elements into a structure from the Materials Project or the Crystallography Open Database and relaxing it with the learned potential PET-OMat"}, "values": {"r²SCAN_gap_without_the_coupling_eV": 2.54, "r²SCAN_gap_with_the_coupling_eV": 2.46, "valence_top_at": "near k = (0.5, 0.49, 0)", "conduction_bottom_at": "near k = (0.56, 0, −0.33)", "valence_spin_splitting_meV": 0, "valence_spin_splitting_coefficient_α_eV_Å": 0, "conduction_spin_splitting_meV": 0, "conduction_spin_splitting_coefficient_α_eV_Å": 0}, "ground_state": {"method": "r²SCAN", "program": "dft", "energy_above_hull_meV_per_atom": 30, "magnetic_order": "none"}, "notes_on_the_results": {"notes": ["Without the coupling, neither edge is a threefold level that lies clear of the other bands, so no split-off energy is given."]}, "run_times": {"this_property": ["r²SCAN+SOC single point with band energies (10 atoms, 36 k-points, with a search for the band edges over many further k-points): 10 s on 16 vCPUs (Intel Xeon)."]}}